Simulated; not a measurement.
{"formula": "U2Co3Si", "space_group": "P6_3/mmc", "property": "a calculation that gave no result", "of": {"calculation": "the spins' linear response", "settings": {"transition": "Néel", "functional": "r2SCAN"}}, "method": {"name": "the spins' linear response, for the crystal as relaxed in r²SCAN", "program": "dft"}, "notes": ["The remaining notes are on the crystal's structure and ground state.", "A partly filled 5f shell has several states in r²SCAN, and a calculation can end in one that is up to 0.1 eV per atom above the lowest, with another gap and another ranking of the magnetic orders. In our tests, r²SCAN's volumes for metals with moments on uranium ran from 4% too small to 7% too large.", "DFT can miss strong correlation in the 5f bands of uranium, so the real states at the Fermi level may be quite different.", "r²SCAN can give a metal moments that are too large, or that the real one lacks, and can choose the wrong order."], "caution": "The crystal's structure or ground state is in some doubt; see the notes after the results.", "structure": {"cell": {"a": 5.134, "c": 7.396}, "sites": [["U", "4f", "1/3", "2/3", 0.0737], ["Co", "6h", 0.8323, 0.6646, 0.25], ["Si", "2a", 0, 0, 0]], "relaxed_in": "r²SCAN", "starting_structure": "a calculated one from the Materials Project"}, "ground_state": {"method": "r²SCAN", "program": "dft", "energy_above_hull_meV_per_atom": 0, "magnetic_order": "antiferromagnetic"}, "notes_on_the_results": {"notes": ["The calculation in r²SCAN gave no ordering temperature. The response couldn't be completed, as happens where a moment dies on the finer mesh or the state is unstable, so there are no values.", "The remaining notes are on the crystal's structure and ground state.", "The ground state's moments on uranium are the spins alone, without the orbital moments that spin–orbit coupling brings. The real moments on uranium, and their order, may be quite different, and in many such metals they vanish.", "Against the structure on which the magnetic orders were first compared, the lowest one's relaxation strains the crystal by up to 1.0% and shifts atoms by up to 0.07 Å."]}, "run_times": {"this_calculation": ["r²SCAN single point (12 atoms, 108 k-points, spin-polarised, light settings): 77 s on 4 vCPUs (AMD EPYC).", "r²SCAN single point with exchange couplings, stopped by an error (12 atoms, 700 k-points, spin-polarised): 9.2 min on 16 vCPUs (AMD EPYC).", "Together these used 2.5 vCPU-hours."]}}